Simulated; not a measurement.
{"formula": "Ag5Cl2F3", "space_group": "C2/m", "property": "orbital make-up of the electronic states", "method": {"name": "r²SCAN, with Löwdin's projections of the states", "program": "our DFT code", "known_error": "In our tests on 61 crystals, our DFT code and VASP agreed within 0.05 eV on a centre and 1 point on a share nine times in ten, but another choice of orbitals often changes a share by 10 to 60% of itself, and typically moves a centre by 0.1 eV, or by 0.3 for an early metal's d and 0.7 for a metal's p."}, "notes": ["Our DFT code projects the states on free atoms' orbitals, made orthogonal by Löwdin's method, and our own script averages over energy, so counts and shares are approximate.", "A shell's centre is the mean energy of the middle 80% of its filled states, over all its element's atoms, and its marks are the means around their 10% and 90% points. Its count includes its share of the bonds, so a formally empty shell has one too.", "What a shell has below the lowest energy that is counted, as in the 2s bands of N, O and F, is left out, so its count can be short.", "Energies are from the valence-band top, and states are counted down to −12 eV. A shell may have gaps between its marks, so its centre is a mean and needn't be a level. Weight in a distant band can pull a mark far out, and the centre too.", "The shares of the highest filled and the lowest empty state are means over any states that are degenerate with them. Those within 0.3 eV can differ, since a flatter band nearby can outweigh that state.", "The remaining notes are on the crystal's structure and ground state.", "r²SCAN puts Cu's and Ag's filled d levels too high, so such a compound's gap is typically 1 to 2 eV too narrow, and can close."], "caution": "Some of these results are doubtful; see the notes after them.", "values": {"filled_shells": {"Ag 4d": {"electrons_per_atom": 9.9, "centre_eV": -1.85, "lower_mark_eV": -3.8, "upper_mark_eV": -0.8}, "Cl 3p": {"electrons_per_atom": 5.5, "centre_eV": -3.59, "lower_mark_eV": -5.0, "upper_mark_eV": -0.7}, "F 2p": {"electrons_per_atom": 5.7, "centre_eV": -3.89, "lower_mark_eV": -5.0, "upper_mark_eV": -1.0}}, "shares_within_0.3_eV_of_the_valence_band_top_percent": {"Ag 4d": 61, "Cl 3p": 22, "F 2p": 16, "the rest": 1}, "shares_within_0.3_eV_of_the_conduction_band_bottom_percent": {"Ag 4d": 4, "Cl 3p": 4, "F 2p": 1, "the rest": 91}, "shares_of_the_highest_filled_state_percent": {"Ag 4d": 57, "Cl 3p": 29, "F 2p": 13}, "shares_of_the_lowest_empty_state_percent": {"Ag 4d": 4, "Cl 3p": 1, "the rest": 94}}, "structure": {"cell": {"a": 12.6, "b": 3.88, "c": 8.461, "beta": 123.68}, "sites": [["Ag", "2a", 0, 0, 0], ["Ag", "4i", 0.0952, 0, 0.442], ["Ag", "4i", 0.2923, 0, 0.1931], ["Cl", "4i", 0.338, 0, 0.7378], ["F", "2d", 0, 0.5, 0.5], ["F", "4i", 0.1144, 0, 0.8479]], "relaxed_in": "r²SCAN", "starting_structure": "a calculated one from the Alexandria database"}, "ground_state": {"method": "r²SCAN", "program": "our DFT code", "energy_above_hull_meV_per_atom": 4, "magnetic_order": "none"}, "notes_on_the_results": {"notes": ["The rest of the states lies in shells that aren't named, such as most elements' outer s, or in no orbital, as between the atoms. At the conduction-band bottom it is so large that the named shells are a poor description. Most metals' empty p shells aren't projected on, so their neighbours' counts and shares take in part of that weight."]}, "run_times": {"this_property": ["Our DFT code, r²SCAN single point with density of states (10 atoms, 8×8×8 k-mesh, 16×16×16 k-mesh for the density of states): 1.8 min on 16 vCPUs (Intel Xeon)."]}}